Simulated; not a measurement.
{"formula": "ZnVF6", "space_group": "P-1", "property": "refractive index and optical absorption", "method": {"name": "r²SCAN+U by independent particles, moved to HSE06's gap, without excitons, local fields, phonons or spin–orbit coupling", "program": "dft", "known_error": "We have no test on magnets, and in our tests on 54 other crystals with direct gaps over 1.2 eV, it missed the refractive index measured below the gap by 3% on average."}, "notes": ["The onsets share the error of HSE06's gap. In our tests on 44 magnetic insulators of 3d metals, HSE06 missed the measured gap, mostly an edge of absorption, by 0.7 eV on average, and was usually too wide.", "Coordinates of k are in the reciprocal axes of the conventional cell.", "The remaining notes are on the crystal's structure and ground state.", "In our tests on five chlorides and bromides, the gap in r²SCAN with a U was up to 1.5 eV too narrow. We have tested no fluoride, whose gap may be several eV too narrow.", "r²SCAN+U can choose the wrong magnetic order, or give one to a crystal that really has none.", "A U can give moments to a compound with one d electron that really has none, as it does the metal SrVO₃, and VO₂, whose ions really pair.", "With a U, an order of the d orbitals can distort a crystal far more than it really does."], "caution": "Some of these results are doubtful; see the notes after them.", "values": {"refractive_index_at_long_wavelengths": 1.61, "electronic_permittivity": 2.61, "refractive_index_at_589_nm": 1.64, "refractive_index_at_589_nm_by_polarisation": {"at 56° from b": 1.62, "at 20° from a": 1.65, "at 58° from c": 1.65}, "birefringence_at_long_wavelengths": 0.036, "birefringence_at_589_nm": 0.039, "abbe_number": 33, "onset_of_direct_absorption_at_1_per_μm_eV": 3.36, "onset_above_band_gap_eV": 0.09, "onset_of_direct_absorption_at_10_per_μm_eV": 5.41, "direct_absorption_at_589_nm_per_μm": 0, "efficiency_of_an_ideal_solar_cell_0.5_μm_thick_by_direct_absorption_percent": 1.1}, "structure": {"cell": {"a": 5.01, "b": 5.016, "c": 5.332, "alpha": 62.79, "beta": 62.13, "gamma": 60.52}, "sites": [["Zn", "1a", 0, 0, 0], ["V", "1h", 0.5, 0.5, 0.5], ["F", "2i", 0.1365, 0.7385, 0.7426], ["F", "2i", 0.268, 0.6219, 0.2577], ["F", "2i", 0.3834, 0.1448, 0.7347]], "relaxed_in": "r²SCAN+U (U = 1 eV on V)", "starting_structure": "a calculated one from the Materials Project"}, "ground_state": {"method": "r²SCAN+U", "program": "dft", "energy_above_hull_meV_per_atom": 0, "magnetic_order": "ferromagnetic", "kind_of_order_is_decided_in_this_method": false}, "notes_on_the_results": {"notes": ["Every transition is moved up by 1.90 eV, which makes the least direct gap 3.28 eV, as in HSE06. That is also its band gap, to within 0.02 eV.", "The transition across r²SCAN+U's least direct gap, at the zone-boundary point k = (0.5, 0.5, 0), is forbidden or nearly so: its Kane energy 2|p|²/m is under 0.01 eV. No transition at that point up to 3.0 eV higher has a mean Kane energy of 1 eV.", "The polarisations' onsets lie close together: their spread, from where one reaches 1 per μm to where all do, is 0.06 eV.", "Up to 10 eV, the mean ε₂, smoothed, has 6 peaks, of which the lowest in energy and the most prominent are 0.21 at 3.5 eV, 2.3 at 6.5 eV, 2.4 at 7.2 eV and 2.7 at 8.6 eV.", "The shift exceeds the gap that it corrects, so the strength of the absorption near the edge is uncertain. Where that absorption is strong, the index is uncertain too, even at long wavelengths. In a magnet one shift for all transitions is crude, and those within an ion's own shell, which colour many such crystals, are missing.", "The remaining notes are on the crystal's structure and ground state.", "The crystal's relaxation began in space group R-3 with 8 atoms in the primitive cell, and didn't keep that symmetry.", "The magnetic order is undecided, since the lowest states are too close to rank with confidence.", "The gap depends on the order: in r²SCAN+U and on the same k-points, another state, with opposed spins and no net moment, has a gap that is 0.06 eV wider."]}, "run_times": {"this_property": ["HSE06 single point with band energies (8 atoms, 4×4×4 k-mesh, bands at 1 k-point, spin-polarised): 26 s on 16 vCPUs (AMD EPYC).", "r²SCAN+U single point with independent-particle optics, 2 runs (8 atoms, 448 k-points, spin-polarised): 36 s (1 k-point for the optics, 16 empty bands) and 3.5 min (28 empty bands) on 16 vCPUs (AMD EPYC).", "Together these used 73 vCPU-minutes."]}}